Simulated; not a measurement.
{"formula": "CaMoO4", "space_group": "I4_1/a", "property": "point defect", "of": {"defect": "Mo on Ca's site"}, "method": {"name": "HSE06 supercell at one k-point, with the atoms relaxed from where r²SCAN left them after a search in PBEsol, and corrected for its size, with r²SCAN's changes of energy in a larger supercell of 144 atoms", "program": "VASP 6.6.1, with our DFT code for the band gap and the permittivities, and pydefect 0.10.1 for the correction", "known_error": "This sort of defect wasn't checked systematically, but donors' levels deeper than 0.1 eV were 0.3 eV from measured ones on average, and anion vacancies' 0.5 eV; those tests had no larger supercell and no relaxation in the hybrid."}, "notes": ["Charges from +4 to −2 were calculated, in a supercell of 60 atoms whose images lie 10.0 Å apart. There, at one mean-value k-point, away from Γ, VASP relaxed 36 defect structures with PBEsol, and then, with r²SCAN, the best at each charge that the defect held. A relaxation stops, often at its first step in the second functional, once it is predicted to gain under 4 meV more in the first or 8 meV in the second, and that gain is counted. One that runs out of steps may have up to 50 meV left. The size correction (after Kumagai and Oba) uses a static permittivity of 9.5 to 11.6 by axis.", "Where Mo has a partly filled d or f shell, its levels are less sure, since its starting structures and spins come from semilocal functionals, and a hybrid too can misplace such a shell.", "Each charge's spin was chosen at a k-point that splits degenerate levels, and in PBEsol unless another came close there, so a higher one may be the true one. Only the nearest neighbours are listed, so longer bonds may be left out.", "The remaining notes are on the crystal's structure and ground state.", "In a wide-gap oxide of Ti, V, Nb, Ta, Mo or W, the gap in r²SCAN is typically 0 to 15% below the measured edge of absorption, by our tests."], "caution": "Some of these results are doubtful; see the notes after them.", "structure": {"origin_choice": 2, "cell": {"a": 5.226, "c": 11.382}, "sites": [["Ca", "4a", 0, 0.25, 0.125], ["Mo", "4b", 0, 0.25, 0.625], ["O", "16f", 0.1505, 0.0075, 0.7098]], "relaxed_in": "r²SCAN", "starting_structure": "a measured one from the Crystallography Open Database"}, "values": {"host_band_gap_eV": 5.06, "stable_charges": [4, 3, 2, 1, 0, -1], "transition_levels": [{"charges": "+4/+3", "above_valence_band_eV": 0.97, "below_conduction_band_eV": 4.1}, {"charges": "+3/+2", "above_valence_band_eV": 1.9, "below_conduction_band_eV": 3.16}, {"charges": "+2/+1", "above_valence_band_eV": 2.62, "below_conduction_band_eV": 2.44}, {"charges": "+1/0", "above_valence_band_eV": 4.06, "below_conduction_band_eV": 1.01}, {"charges": "0/-1", "above_valence_band_eV": 4.37, "below_conduction_band_eV": 0.69}], "capture_of_a_carrier": {"charge_before": 1, "captures": "hole", "zero_phonon_line_eV": 2.62, "relaxation_energy_eV": 1.08, "mean_phonon_energy_meV": 73, "huang_rhys_factor": null, "classical_barrier_to_nonradiative_capture_eV": 0.55, "emission_peak_if_radiative_eV": 1.54, "emission_width_at_300_K_eV": 0.7}}, "ground_state": {"method": "r²SCAN", "program": "our DFT code", "energy_above_hull_meV_per_atom": 0, "magnetic_order": "none"}, "notes_on_the_results": {"notes": ["VASP then relaxed the perfect cell and seven of the defect's structures in HSE06, on the same lattice. The perfect cell's atoms moved by up to 0.02 Å, which gained 0.24 eV, and the defect's structures were given the same moves beforehand. The valence-band top is the perfect cell's highest level, moved by r²SCAN's step from its k-point to the true top. The gap of 5.06 eV is HSE06's by our DFT code on r²SCAN's structure, plus the 0.18 eV by which relaxing widened it at the cell's k-point.", "With r²SCAN, VASP also relaxed the states that are stable or nearly so in a larger supercell, of 144 atoms whose images lie 12.5 Å apart, and corrected them likewise. That changed their energies by +0.40 eV at +4, +0.35 eV at +3, +0.19 eV at +2, +0.05 eV at +1, −0.03 eV at 0 and +0.05 eV at −1. HSE06 wasn't run in that cell, and its energies at those charges are given the same changes. A still larger cell might move a level by up to as much again, either way.", "As the Fermi level rises through the gap, the defect's charge goes from +4 to +3, then +2, then +1, then 0, then −1. (+4/+3) lies 0.97 eV above the valence-band top and 4.10 eV below the conduction-band bottom. (+3/+2) lies 1.90 eV above the valence-band top and 3.16 eV below the conduction-band bottom. (+2/+1) lies 2.62 eV above the valence-band top and 2.44 eV below the conduction-band bottom. (+1/0) lies 4.06 eV above the valence-band top and 1.01 eV below the conduction-band bottom. (0/−1) lies 4.37 eV above the valence-band top and 0.69 eV below the conduction-band bottom.", "Counting from the valence-band top, the study from r²SCAN's energies, in HSE06's gap of 4.88 eV on r²SCAN's structure, has (+4/+3) at 1.21 eV; (+3/+2) at 1.97 eV; (+2/+1) at 2.79 eV; (+1/0) at 3.99 eV; (0/−1) at 4.35 eV. Not all of that study's levels are settled.", "At a charge of +4, it has 8 O at 1.93 to 2.22 Å, where Ca had 8 O at 2.45 to 2.48 Å. At a charge of +3, with one unpaired electron and 90% of the atoms' spin on one Mo, it has 8 O at 2.09 to 2.16 Å, where Ca had 8 O at 2.45 to 2.48 Å. At a charge of +2, with two unpaired electrons and 91% of the atoms' spin on one Mo, it has 8 O at 2.16 to 2.25 Å, where Ca had 8 O at 2.45 to 2.48 Å. At a charge of +1, with three unpaired electrons and 91% of the atoms' spin on one Mo, it has 6 O at 2.09 to 2.28 Å, where Ca had 8 O at 2.45 to 2.48 Å (of which 2 O are now 2.89 to 2.92 Å away), and lies 0.4 Å off the site. At a charge of 0, with four unpaired electrons and 71% of the atoms' spin on one Mo, it has 6 O at 1.99 to 2.55 Å, where Ca had 8 O at 2.45 to 2.48 Å (of which 2 O are now 2.84 to 2.95 Å away), and lies 0.4 Å off the site.", "The defect's own relaxation in HSE06 gained 0.06 eV at +4, 0.03 eV at +3, 0.01 eV at +2, 0.02 eV at +1, 0.23 eV at 0, 0.22 eV at −1 and 0.12 eV at −2.", "At a charge of +1 the defect can capture a hole from the valence-band top, which frees 2.62 eV. The atoms then move, by 5.6 amu^½ Å in mass-weighted distance, and give 1.08 eV to phonons, so the emission peaks at 1.54 eV. Of that relaxation, 0.42 eV is the correction for the cell's size, mostly for the ions' polarisation beyond it. The motion and its forces are only those within the cell. By the forces that set off that motion, the phonons' mean energy is 73 meV, and so the Huang–Rhys factor is 15. That makes the band 0.66 eV wide at half its height in the cold, and 0.70 eV at 300 K. The two states' parabolas cross 0.55 eV up, which is the classical barrier to capture without light. Any error in HSE06's gap passes into these energies. Stiff modes rule the phonons' mean energy, and far softer ones the atoms' motion, so that Huang–Rhys factor can't be trusted. This isn't the light of a transition within Mo's own d or f shells, which wasn't calculated. In our one test, HSE06 put the emission of C in GaN 0.6 eV too low.", "In the study in r²SCAN, the last electron at a charge of −1 is bound hardly more deeply, if at all, than one that traps itself in the perfect crystal, which gains 0.70 eV with its self-interaction avoided. So it may belong or pass to the host, and that charge may not be stable. In such a compound of Mo, HSE06's gap may be too wide as well as too narrow, and the levels' depths err with it.", "The remaining notes are on the crystal's structure and ground state.", "Learned potentials relaxed some other structures of this formula and put them higher, and DFT didn't calculate them, so one may still be lower."]}, "run_times": {"this_property": ["Our DFT code, r²SCAN single point (12 atoms, 75 k-points): 8 s on 4 vCPUs (AMD EPYC).", "Our DFT code, HSE06 single point with band energies (12 atoms, 32 k-points, bands at 2 k-points): 21 s on 16 vCPUs (AMD EPYC).", "Our DFT code, r²SCAN single point with band energies (12 atoms, 128 k-points, bands at 4 k-points): 6 s on 4 vCPUs (AMD EPYC).", "Our DFT code, r²SCAN DFPT Γ-point phonons, permittivity and Born charges with their ground state (12 atoms, 75 k-points, further k-points of its own for the field's response): 16 s on 16 vCPUs (AMD EPYC).", "pydefect, finite-size charge corrections, 48 runs: 1 to 4 s each on 4 vCPUs, summing to 1.9 min.", "Its runs, timed or not, include those on the perfect crystal, and the semilocal search for the defect's structures."]}}